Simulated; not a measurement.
{"material": "amorphous P₀.₉Ca₀.₁O₂.₃₅ on GaN", "family": "amorphous insulators on GaN and silicon carbide", "design": {"channel": "GaN", "host": "P", "guest": "Ca", "share": 0.1, "nitrogen": 0}, "what": "band alignment of amorphous P₀.₉Ca₀.₁O₂.₃₅ on GaN(0001)", "method": "The line-up is the mean of 10 stacks in r²SCAN, and the insulator's edges are the median of 6 vibrating cells in dielectric-dependent PBE0. All were quenched with the learned potential PET-MAD. The channel's edges are HSE06's, with spin–orbit coupling. The code is our DFT code, but for the channel's lattice and spin–orbit shift and the permittivity, which are VASP's. The interfaces are abrupt, with no interlayer. A stack has a gap if r²SCAN gives it over 0.3 eV at its one k-point. The others are averaged in, and the barriers are unsound if they are the majority. The optical permittivity is from r²SCAN in VASP.", "check_against_measurements": {"summary": "Barriers for holes were compared with 18 photoemission values from three groups, mostly of simple oxides on GaN. A change of insulator within one group's values was 0.63 eV off, against 1.03 eV for predicting no change, but among the metal oxides alone it was hardly better than predicting no change. Barriers for electrons failed the same check (1.6 eV off, no better than no change), and oxynitrides, the interface's own dipole and the other properties are unchecked.", "properties": {"barrier for holes": {"bar": "missed, with an error in a change of 0.63 eV, where 0.5 was allowed and predicting no change gives 1.03", "least_change_taken_as_resolved": "0.65 eV"}}, "failed": {"barrier for electrons": "an error in a change of 1.63 eV, against a bar of 0.50 and 1.60 for predicting no change"}}, "known_limit": "Against 12 measured cases on GaN and SiC, ten of this method's conduction edges were within about 0.8 eV, as often high as low. MgO's was about 3 eV too low, and that of an oxide of Al and Ti 1.5 eV too high. So a change in the barrier for electrons between insulators was no better than predicting none.", "caveats": ["By our own rule, a cell is partly crystallised if its cations' strongest Bragg peak is over half a perfect crystal's. Glassy ones have 0.15 to 0.4 of it, and some lie between.", "The hybrid's gaps of these glasses can miss those of real films by about 2 eV either way. Silica's is 9.9 eV against a measured 8.9 (Afanas'ev and Stesmans, 2000), and MgO's barriers on GaN are 2.3 eV for holes and 0.1 for electrons, against a measured 1.2 and 2.8 (Supardan and colleagues, 2019)."], "percent_of_stacks_with_a_gap": 70.0, "channel_gap_ev": 3.154, "values": {"electron_barrier_ev": 4.639, "hole_barrier_ev": 1.16, "insulator_gap_ev": 8.953, "density_g_cm3": 2.059, "optical_permittivity": 2.06}, "standard_errors_of_sampling": {"electron_barrier_ev": 0.179, "hole_barrier_ev": 0.2, "insulator_gap_ev": 0.227, "density_g_cm3": 0.062, "optical_permittivity": 0.045}, "partly_crystallised_but_counted_with_the_rest": {"stacks": "0 of 10", "cells_of_the_glass": "0 of 6"}, "definitions": "The barrier for holes is the channel's valence edge less the insulator's, and that for electrons is the insulator's conduction edge less the channel's. By our own rule, the glass's valence edge passes over one filled level for every 20 anions, which in oxides usually puts it 0.2 to 0.7 eV under the highest, and with nitrogen can put it further. Its conduction edge passes over up to as many empty levels that are spread over fewer than ten atoms.", "run_times": ["r²SCAN and HSE06 on the channel's crystal in our DFT code (4 atoms): 11 s on 16 vCPUs (Intel Xeon).", "melt, quench and vibrations of the glass with PET-MAD, 6 runs (111 atoms): 1,485 to 1,646 s each on 4 vCPUs (Intel Xeon).", "r²SCAN relaxation of the glass in our DFT code, 6 runs (111 atoms): 611 to 1,165 s each on 16 vCPUs (Intel Xeon).", "levels of the glass in our DFT code, once with HSE06 and twice with dielectric-dependent PBE0, 6 runs (111 atoms): 354 to 525 s each on 16 vCPUs (Intel Xeon).", "melt and quench of the insulator on the channel with PET-MAD, 10 runs (288 atoms): 672 to 2,153 s each on 16 vCPUs (AMD EPYC, Intel Xeon).", "r²SCAN relaxation of the stack in our DFT code, 10 runs (378 atoms): 727 to 1,660 s each on 16 vCPUs (Intel Xeon)."]}